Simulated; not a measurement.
{"formula": "ScNb2Ru3", "space_group": "P4/mmm", "property": "electric field gradients and quadrupole couplings", "method": {"name": "r²SCAN", "program": "dft", "known_error": "In our tests on 74 crystals, none a known magnet or with a U, 83 quadrupole couplings lay typically 10% from the measured ones, but small ones can be far off, and in four salts with nearly degenerate d orbitals Fe's Mössbauer splittings were mostly 1.6 to 3 times too large."}, "notes": ["The gradients are for atoms at rest. Vzz is the tensor's principal value of largest size. A coupling is the size of eQVzz/h, for the isotope's tabulated quadrupole moment Q (Stone, IAEA, INDC(NDS)-0833, 2021). A site's number counts its element's sites in the structure's order.", "The gradients are those of the magnetic state, whose order, uneven filling of the orbitals or slight distortion can give a site a gradient or an asymmetry that the structure's symmetry forbids. Where it makes a site's atoms differ, the largest is given. An NQR line leaves out the hyperfine field of that order, which would split it."], "caution": "Some of these results are doubtful; see the notes after them.", "structure": {"cell": {"a": 3.166, "c": 9.542}, "sites": [["Sc", "1a", 0, 0, 0], ["Nb", "2g", 0, 0, 0.3336], ["Ru", "1d", 0.5, 0.5, 0.5], ["Ru", "2h", 0.5, 0.5, 0.1752]], "relaxed_in": "r²SCAN", "starting_structure": "a calculated one from the Alexandria database"}, "values": {"sites": {"Sc": {"Vzz_1e21_V_per_m2": -0.32, "asymmetry": 0.0, "isotope": "45Sc", "quadrupole_coupling_size_MHz": 1.69, "highest_NQR_line_MHz": 0.363}, "Nb": {"Vzz_1e21_V_per_m2": 0.8, "asymmetry": 0.0, "Vzz_axis": "along c", "isotope": "93Nb", "quadrupole_coupling_size_MHz": 6.17, "highest_NQR_line_MHz": 1.03}, "Ru1": {"Vzz_1e21_V_per_m2": -3.99, "asymmetry": 0.0, "isotope": "101Ru", "quadrupole_coupling_size_MHz": 44.4, "highest_NQR_line_MHz": 13.3}, "Ru2": {"Vzz_1e21_V_per_m2": 1.47, "asymmetry": 0.0, "isotope": "101Ru", "quadrupole_coupling_size_MHz": 16.4, "highest_NQR_line_MHz": 4.92}}}, "ground_state": {"method": "r²SCAN", "program": "dft", "energy_above_hull_meV_per_atom": 30, "magnetic_order": "ferromagnetic", "kind_of_order_is_decided_in_this_method": false}, "notes_on_the_results": {"notes": ["At Nb, a coarser mesh of k-points changes the gradient by 7%.", "By Löwdin's projections, Nb's d orbitals hold 4.12 electrons, and dxy + dx²−y² − (dxz + dyz)/2 − dz² is +0.02, with z along the axis of Vzz. These counts move charge from anions to cations, so they compare only between sites with like neighbours, and to about 0.03 electron. A positive imbalance makes Vzz more positive, but uneven p orbitals, which aren't counted, often outweigh it.", "At Sc, Ru1 and Ru2, a coarser mesh of k-points may change the gradient by up to a quarter, or by 0.04 × 10²¹ V/m² where it is small.", "The remaining notes are on the crystal's structure and ground state.", "The magnetic order is undecided, since the lowest states are too close to rank with confidence. DFT often gives a metal weak moments that the real one lacks, so this one's may not be real."]}, "run_times": {"this_property": ["r²SCAN single point with electric field gradients, 2 runs (6 atoms, spin-polarised): 26 s (1,960 k-points) and 42 s (3,888 k-points) on 16 vCPUs (AMD EPYC).", "r²SCAN single point (6 atoms, 968 k-points, spin-polarised): 62 s on 4 vCPUs (AMD EPYC).", "Together these used 22 vCPU-minutes."]}}